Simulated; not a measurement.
{"material": "Cmcm TiSi₂(021) on Fd-3m YRh₂(110)", "family": "joints between two conductors", "design": {"substrate": "YRh2", "film": "TiSi2 Cmcm", "fit": 1}, "method": "One abrupt interface between two stoichiometric slabs in vacuum, at 0 K, with the film strained to the substrate. Indices are on the axes of each space group's standard setting. Each crystal was relaxed beforehand in r²SCAN+rVV10 in VASP. The learned potential PET-MAD ranked its faces and endings, and with D3 chose the arrangement, and but for magnetic metals and some other magnets set the film's thinning and inner displacements and each slab's far face, which DFT holds as they are. r²SCAN+rVV10 in our DFT code (PAW, 480 eV, dipole correction) relaxed up to 6 Å on each side of the interface, and the same atoms of each slab alone, for up to three pairs of endings. The values are those of the pair with the highest work of separation less the cost of its two cuts, which is the potential's less what the bare slabs gain in DFT.", "check_against_measurements": {"summary": "The works were compared with published values for 30 pairs. The 6 pairs of solid elements, whose values rest on estimated surface energies, were 0.27 J/m² off (root mean square), but the 24 of a metal on a carbide, nitride or boride, mostly measured as liquid drops and then raised by 28% (the median by which the solid metals' calculated surface energies exceed their liquids' measured surface tensions), were 1.3 J/m² too high on average, and their differences hardly beat predicting none (1.15 against 1.26 J/m²). The work functions of 41 faces, nearly all of elements, were 0.31 eV off, and 0.11 eV too low on average. Works between other compounds, and the distance, are unchecked. About a fifth of the library was added after this comparison: most of its magnets, ordered alloys and semimetals, every crystal of over 24 atoms, and those with Pr, Nd or a noble gas.", "properties": {"work of separation": {"bar": "missed, with an error in a change of 1.18 J/m², against a bar of 0.45 and 1.44 for predicting no change", "least_change_taken_as_resolved": "1.45 J/m²"}, "contact potential": {"bar": "missed, with an error in a change of 0.41 eV, against a bar of 0.30 and 0.82 for predicting no change", "least_change_taken_as_resolved": "0.45 eV"}}}, "warnings": ["Nothing tests whether the two crystals would react, or whether this interface could be grown. Other faces, endings or oxygen contents can give very different values."], "substrate": {"formula": "YRh2", "space_group": "Fd-3m", "lattice_lengths_A": [7.482, 7.482, 7.482], "face": "(110)", "cells_in_the_ending": 1, "outer_planes_before_relaxing": "Rh₂, Y₂Rh₂ at 1.3 Å, Rh₂ at 2.6 Å", "bare_work_function_eV": 4.21}, "film": {"formula": "TiSi2", "space_group": "Cmcm", "lattice_lengths_A": [3.522, 13.501, 3.563], "face": "(021)", "cells_in_the_ending": 1, "outer_planes_before_relaxing": "Si, Si at 0.4 Å, Ti₂ at 1.2 Å, Si at 1.9 Å", "note": "The lattice lengths are the unstrained crystal's, and the bare levels the strained film's.", "bare_work_function_eV": 4.85}, "fit": "3 cells of TiSi₂(021) on 2 of YRh₂(110), with [3-12] along [1-1-2], in 79.2 Å² and 132 atoms; the film is strained by +0.1% and −2.0% in the plane and +0.4% along its normal", "values": {"work_of_separation_J_per_m2": 4.13, "shortest_distance_across_A": 2.28, "contact_potential_eV": 0.64}, "standard_errors": {}, "definitions": {"work_of_separation_J_per_m2": "The energy to part the interface into two relaxed slabs, with the film still strained.", "shortest_distance_across_A": "The shortest distance between an atom of the substrate and one of the film.", "contact_potential_eV": "The film's work function less the substrate's, on the bare faces that join."}, "search": ["the learned potential PET-MAD, with D3's dispersion, relaxed 32 placings of 3 pairs of endings, and has a work of separation of 4.56 J/m² for this one", "YRh₂ ends, before relaxing and in one cell of its face, in Rh₂, Y₂Rh₂ at 1.3 Å, Rh₂ at 2.6 Å", "TiSi₂ ends, before relaxing and in one cell of its face, in Si, Si at 0.4 Å, Ti₂ at 1.2 Å, Si at 1.9 Å"], "other_endings": ["in the same DFT with YRh₂ ending in Rh, Y₂Rh₂ at 1.3 Å, Rh₂ at 2.6 Å, which ranks 0.57 J/m² behind: contact potential +0.83 eV and work of separation 3.54 J/m² (its joined cell's furthest atom, of Si, moved 1.31 Å; less sure, for a rearranged joined cell)", "in the same DFT with YRh₂ ending in Y₂Rh₂, Rh₂ at 1.3 Å, Y₂Rh₂ at 2.6 Å, which ranks 0.61 J/m² behind: contact potential +1.22 eV and work of separation 3.52 J/m² (its joined cell's furthest atom, of Si, moved 1.78 Å; less sure, for a rearranged joined cell)"], "bonding": "shortest distance across 2.28 Å (Si–Rh, the film's atom first); contacts within 1.17 times their covalent radii and 0.7 Å of both atoms' shortest: Si–Rh 18.9 per nm² at 2.28–2.75 Å, Ti–Rh 6.3 per nm² at 2.45–2.84 Å, Si–Y 3.8 per nm² at 2.85–2.97 Å, Ti–Y 1.3 per nm² at 3.75 Å", "structure": {"cell_A": [[5.29, 7.482, 0.0], [-5.29, 7.482, 0.0], [0.0, 0.0, 38.4]], "symbols": "Y Y Rh Rh Rh Rh Y Y Rh Rh Rh Rh Y Y Rh Rh Rh Rh Y Y Rh Rh Rh Rh Y Y Rh Rh Rh Rh Y Y Rh Rh Rh Rh Y Y Rh Rh Rh Rh Y Y Rh Rh Rh Rh Y Y Rh Rh Rh Rh Y Y Rh Rh Rh Rh Si Si Ti Ti Si Si Si Si Ti Ti Si Si Si Si Ti Ti Si Si Si Si Ti Ti Si Si Si Si Ti Ti Si Si Si Si Ti Ti Si Si Si Si Ti Ti Si Si Si Si Ti Ti Si Si Si Si Ti Ti Si Si Si Si Ti Ti Si Si Si Si Ti Ti Si Si Si Si Ti Ti Si Si", "substrate_atoms": 60, "positions_from_the_learned_potential_A": [[0.01, 2.0, 6.96], [-2.64, 7.34, 6.96], [-1.32, 12.15, 7.04], [1.33, 4.68, 7.04], [-2.64, 10.23, 8.08], [0.0, 6.6, 8.08], [2.65, 5.59, 9.56], [0.0, 3.76, 9.56], [-3.96, 8.41, 9.45], [-1.32, 8.42, 9.45], [0.0, 6.55, 10.75], [-2.64, 10.28, 10.74], [-0.0, 1.87, 12.12], [-2.65, 7.48, 12.12], [-1.32, 12.16, 12.12], [1.32, 4.68, 12.12], [-2.65, 10.29, 13.44], [-0.0, 6.55, 13.44], [2.61, 5.61, 14.7], [0.0, 3.77, 14.81], [-3.98, 8.43, 14.75], [-1.34, 8.39, 14.83], [-0.04, 6.5, 16.19], [-2.74, 10.26, 16.1], [-0.01, 2.05, 17.49], [-2.7, 7.34, 17.54], [-1.32, 12.15, 17.17], [1.35, 4.68, 17.57], [-2.4, 10.16, 18.79], [0.13, 6.78, 18.9], [0.01, 9.49, 6.96], [2.65, 7.34, 6.96], [-1.32, 4.67, 7.04], [1.33, 12.16, 7.04], [2.65, 10.23, 8.08], [0.0, 14.08, 8.08], [-2.64, 5.59, 9.56], [0.0, 11.24, 9.56], [1.33, 8.41, 9.45], [3.97, 8.42, 9.45], [0.0, 14.03, 10.75], [2.65, 10.28, 10.74], [-0.0, 9.35, 12.12], [2.65, 7.48, 12.12], [-1.32, 4.68, 12.12], [1.32, 12.16, 12.12], [2.65, 10.29, 13.44], [-0.0, 14.03, 13.44], [-2.62, 5.62, 14.76], [-0.0, 11.18, 14.67], [1.32, 8.41, 14.86], [3.97, 8.43, 14.75], [-0.0, 14.05, 15.98], [2.79, 10.32, 16.1], [0.01, 9.42, 17.44], [2.72, 7.34, 17.42], [-1.4, 4.74, 17.91], [1.29, 12.14, 17.16], [2.42, 10.09, 18.72], [-0.0, 14.04, 18.6], [1.94, 7.04, 31.44], [1.94, 10.42, 31.08], [3.71, 5.45, 30.4], [3.71, 8.6, 30.14], [-1.58, 3.67, 29.56], [1.94, 6.8, 29.12], [1.94, 9.02, 28.33], [-1.58, 12.01, 27.93], [3.71, 7.05, 27.26], [-1.58, 2.79, 26.99], [1.94, 5.32, 26.37], [1.94, 8.37, 26.0], [1.94, 10.57, 25.16], [3.71, 6.13, 24.81], [3.69, 8.67, 24.19], [-1.58, 4.39, 23.88], [1.94, 6.91, 23.25], [1.96, 9.9, 22.82], [-1.6, 12.08, 21.98], [3.68, 7.75, 21.66], [-1.56, 2.8, 20.95], [1.96, 5.96, 20.81], [1.73, 8.37, 20.01], [1.81, 12.24, 19.43], [0.18, 14.52, 31.44], [0.18, 2.94, 31.08], [-3.35, 5.45, 30.4], [-3.35, 8.6, 30.14], [1.94, 3.67, 29.56], [0.18, 14.28, 29.12], [0.18, 1.54, 28.33], [1.95, 12.01, 27.93], [-3.35, 7.05, 27.26], [1.94, 2.79, 26.99], [0.18, 12.8, 26.37], [0.18, 0.89, 26.0], [0.18, 3.09, 25.16], [-3.34, 6.13, 24.81], [-3.33, 8.68, 24.18], [1.94, 4.38, 23.89], [0.18, 14.46, 23.31], [0.15, 2.44, 22.85], [1.99, 12.05, 21.96], [-3.31, 7.75, 21.68], [1.91, 2.81, 21.05], [0.21, 13.48, 21.01], [0.21, 0.93, 20.14], [0.22, 4.36, 19.59], [-1.58, 7.04, 31.44], [-1.58, 10.42, 31.08], [0.18, 5.45, 30.4], [0.18, 8.6, 30.14], [0.18, 11.15, 29.56], [-1.58, 6.8, 29.12], [-1.58, 9.02, 28.33], [0.18, 4.53, 27.93], [0.18, 7.05, 27.26], [0.18, 10.27, 26.99], [-1.58, 5.32, 26.37], [-1.58, 8.37, 26.0], [-1.58, 10.57, 25.16], [0.18, 6.13, 24.81], [0.19, 8.67, 24.18], [0.19, 11.88, 23.87], [-1.58, 6.91, 23.26], [-1.57, 9.91, 22.83], [0.17, 4.63, 22.0], [0.17, 7.75, 21.7], [0.19, 10.32, 21.02], [-1.58, 5.97, 20.81], [-1.44, 8.42, 20.02], [-1.3, 12.1, 19.5]], "relaxed_positions_A": [[0.01, 2.0, 6.96], [-2.64, 7.34, 6.96], [-1.32, 12.15, 7.04], [1.33, 4.68, 7.04], [-2.64, 10.23, 8.08], [0.0, 6.6, 8.08], [2.65, 5.59, 9.56], [0.0, 3.76, 9.56], [-3.96, 8.41, 9.45], [-1.32, 8.42, 9.45], [0.0, 6.55, 10.75], [-2.64, 10.28, 10.74], [0.0, 1.87, 12.12], [-2.65, 7.48, 12.12], [-1.32, 12.16, 12.12], [1.32, 4.68, 12.12], [-2.65, 10.29, 13.44], [0.0, 6.55, 13.44], [2.62, 5.62, 14.74], [0.01, 3.76, 14.84], [-3.97, 8.41, 14.74], [-1.33, 8.39, 14.81], [-0.01, 6.52, 16.14], [-2.74, 10.26, 16.05], [-0.0, 2.06, 17.52], [-2.7, 7.32, 17.6], [-1.3, 12.14, 17.18], [1.38, 4.67, 17.58], [-2.36, 10.14, 18.74], [0.09, 6.79, 18.83], [0.01, 9.49, 6.96], [2.65, 7.34, 6.96], [-1.32, 4.67, 7.04], [1.33, 12.16, 7.04], [2.65, 10.23, 8.08], [0.0, 14.08, 8.08], [-2.64, 5.59, 9.56], [0.0, 11.24, 9.56], [1.33, 8.41, 9.45], [3.97, 8.42, 9.45], [0.0, 14.03, 10.75], [2.65, 10.28, 10.74], [0.0, 9.35, 12.12], [2.65, 7.48, 12.12], [-1.32, 4.68, 12.12], [1.32, 12.16, 12.12], [2.65, 10.29, 13.44], [0.0, 14.03, 13.44], [-2.61, 5.63, 14.79], [0.01, 11.18, 14.69], [1.34, 8.4, 14.84], [3.98, 8.41, 14.74], [0.03, 14.01, 15.94], [2.78, 10.29, 16.06], [0.02, 9.41, 17.44], [2.75, 7.31, 17.52], [-1.37, 4.71, 17.81], [1.32, 12.14, 17.19], [2.42, 10.1, 18.71], [0.0, 14.06, 18.61], [1.92, 7.04, 31.52], [1.92, 10.43, 31.16], [3.69, 5.45, 30.48], [3.69, 8.6, 30.23], [-1.6, 3.67, 29.64], [1.92, 6.8, 29.21], [1.92, 9.02, 28.42], [-1.6, 12.01, 28.02], [3.69, 7.05, 27.35], [-1.6, 2.79, 27.07], [1.92, 5.32, 26.45], [1.92, 8.37, 26.09], [1.92, 10.57, 25.25], [3.69, 6.15, 24.87], [3.68, 8.7, 24.25], [-1.61, 4.4, 23.94], [1.93, 6.95, 23.32], [1.93, 9.95, 22.88], [-1.63, 12.12, 22.01], [3.64, 7.79, 21.68], [-1.59, 2.84, 20.96], [1.88, 6.02, 20.89], [1.62, 8.41, 20.0], [1.87, 12.23, 19.48], [0.16, 14.52, 31.52], [0.16, 2.94, 31.16], [-3.37, 5.45, 30.48], [-3.37, 8.6, 30.23], [1.92, 3.67, 29.64], [0.16, 14.28, 29.21], [0.16, 1.54, 28.42], [1.93, 12.01, 28.02], [-3.37, 7.05, 27.35], [1.92, 2.79, 27.07], [0.16, 12.8, 26.45], [0.16, 0.89, 26.09], [0.16, 3.09, 25.25], [-3.37, 6.15, 24.86], [-3.36, 8.71, 24.24], [1.92, 4.4, 23.93], [0.16, 14.47, 23.34], [0.15, 2.48, 22.9], [1.97, 12.09, 21.98], [-3.32, 7.79, 21.68], [1.91, 2.84, 21.02], [0.18, 13.52, 20.99], [0.16, 0.98, 20.15], [0.19, 4.41, 19.59], [-1.6, 7.04, 31.52], [-1.6, 10.43, 31.16], [0.16, 5.45, 30.48], [0.16, 8.6, 30.23], [0.16, 11.15, 29.64], [-1.6, 6.8, 29.21], [-1.6, 9.02, 28.42], [0.16, 4.53, 28.02], [0.16, 7.05, 27.35], [0.16, 10.27, 27.07], [-1.6, 5.32, 26.45], [-1.6, 8.37, 26.09], [-1.6, 10.57, 25.25], [0.16, 6.14, 24.86], [0.16, 8.71, 24.26], [0.17, 11.9, 23.92], [-1.61, 6.94, 23.32], [-1.6, 9.96, 22.89], [0.15, 4.64, 22.01], [0.15, 7.81, 21.79], [0.16, 10.38, 21.06], [-1.57, 6.03, 20.87], [-1.39, 8.46, 20.02], [-1.52, 12.18, 19.53]], "largest_force_eV_per_A": 0.062}, "run_times": ["structure search with the learned potential PET-MAD and D3 (132 atoms): 265 s on 16 vCPUs (AMD EPYC).", "r²SCAN+rVV10 relaxation of a slab in our DFT code, 7 runs (60 to 132 atoms): 56 to 259 s each on 16 vCPUs (AMD EPYC, Intel Xeon).", "r²SCAN+rVV10 single point of a slab in our DFT code, 7 runs (60 to 132 atoms): 45 to 339 s each on 16 vCPUs (AMD EPYC, Intel Xeon)."]}